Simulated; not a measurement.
{"formula": "Sr2YPaAs4", "space_group": "P2/m", "property": "relaxed structure and formation energy", "method": {"name": "r²SCAN+rVV10", "program": "dft", "known_error": "On compounds of Pa to Cm in our tests, with or without rVV10, it missed over 50 measured formation enthalpies by 0.07 to 0.08 eV per atom and 147 volumes by 2.2% on average. Its competing phases and elements may have used any of our builds. Put on one zero, their energies agreed within 0.13 meV per atom in nine of ten, but about one magnetic run in fifty ended in another state."}, "notes": ["A learned potential took the relaxation's first steps, and DFT finished it. No distortion of lower symmetry was looked for, except any that an order of spins or orbitals brings, so the crystal may be unstable against one.", "The values with spin–orbit coupling rest on a further run, with no atom moved. All the others leave it out. With Pa to Cm we haven't tested the coupling's effect on the formation energy against measurement, and it can differ much between functionals and between programs.", "The hull is built from a list of measured and predicted phases of these elements, in the same method. Most of those were relaxed by a learned potential and then loosely by DFT, which in a few left the potential's cell as it was.", "In our tests the cohesive energies of 22 transition metals missed by 0.4 eV per atom on average, and a compound carries its elements' errors in proportion.", "In our tests the cohesive energies of Th to Cm missed by up to 1 eV per atom.", "A label such as Sr1 counts that element's sites, in the structure's order.", "Our list of phases has no other structure of this formula, so none was compared.", "Few compounds of Pa have been made, so a missing competing phase is likelier than usual.", "Protactinium has no stable isotope, so this crystal is radioactive."], "caution": "Some of these results are doubtful; see the notes after them.", "structure": {"cell": {"a": 7.286, "b": 4.257, "c": 7.494, "beta": 108.93}, "sites": [["Sr", "1a", 0, 0, 0], ["Sr", "1e", 0.5, 0.5, 0], ["Y", "1f", 0, 0.5, 0.5], ["Pa", "1g", 0.5, 0, 0.5], ["As", "2m", 0.2496, 0, 0.7203], ["As", "2n", 0.2673, 0.5, 0.2817]], "relaxed_in": "r²SCAN+rVV10", "before_relaxation": {"source": "a calculated one from the Alexandria database", "space_group": "P2/m", "cell": {"a": 7.324, "b": 4.283, "c": 7.543, "beta": 108.93}, "sites": [["Sr", "1a", 0, 0, 0], ["Sr", "1e", 0.5, 0.5, 0], ["Y", "1f", 0, 0.5, 0.5], ["Pa", "1g", 0.5, 0, 0.5], ["As", "2m", 0.25, 0, 0.7197], ["As", "2n", 0.2683, 0.5, 0.2829]]}}, "values": {"formation_energy_eV_per_atom": -1.52, "energy_above_hull_meV_per_atom": 8, "cohesive_energy_eV_per_atom": 4.94, "band_gap_eV": 0.58, "gap_is_direct": false, "least_direct_gap_eV": 0.64, "density_g_per_cm3": 6.0, "volume_Å3_per_atom": 27.48, "magnetic_order": "none", "formation_energy_with_spin_orbit_eV_per_atom": -1.531, "band_gap_with_spin_orbit_eV": 0.55, "least_direct_gap_with_spin_orbit_eV": 0.55, "dimensions_of_bonding": 3, "is_polar": false, "nearest_neighbours_Å": {"Pa–As": 2.83, "Y–As": 2.92, "Sr–As": 3.11}, "neighbours": {"Sr1": "6 As (4 at 3.18 and 2 at 3.19 Å) [SrAs₆ octahedron, angles 84 to 96°]", "Sr2": "6 As (2 at 3.11 and 4 at 3.13 Å) [SrAs₆ octahedron, angles 83 to 97°]", "Y": "6 As (2 at 2.92 and 4 at 2.94 Å) [YAs₆ octahedron, angles 85 to 95°]", "Pa": "6 As (2 at 2.83 and 4 at 2.88 Å) [PaAs₆ octahedron, angles 85 to 95°]", "As1": "1 Pa at 2.83 Å, 2 Y at 2.94 Å and 3 Sr (2 at 3.13 and 1 at 3.19 Å)", "As2": "2 Pa at 2.88 Å, 1 Y at 2.92 Å and 3 Sr (1 at 3.11 and 2 at 3.18 Å)"}, "lowest_mixture_of_other_formulas": [{"formula": "Sr2PaAs3", "space_group": "Fddd", "share_of_atoms": 0.75, "formation_energy_eV_per_atom": -1.427, "structure_is_from": "Alexandria"}, {"formula": "YAs", "space_group": "Fm-3m", "share_of_atoms": 0.25, "formation_energy_eV_per_atom": -1.831, "structure_is_from": "the Materials Project"}], "energy_above_that_mixture_meV_per_atom": 8}, "notes_on_the_results": {"notes": ["With a gap as narrow as this crystal's, r²SCAN+rVV10 can put the wrong valley lowest, as it does in Ge.", "Through its 6 As, Sr1 shares edges with 6 Sr, 4 Y and 2 Pa, and corners with 6 Pa. Through its 6 As, Sr2 shares edges with 6 Sr, 2 Y and 4 Pa, and corners with 6 Y. Through its 6 As, Y shares edges with 6 Sr, 2 Y and 4 Pa, and corners with 6 Sr. Through its 6 As, Pa shares edges with 6 Sr, 4 Y and 2 Pa, and corners with 6 Sr.", "The formation energy is relative to fcc Sr (ferromagnetic in r²SCAN+rVV10, unlike the real metal; the moments lower that metal by about 8 meV per Sr atom), hcp Y (ferromagnetic in r²SCAN+rVV10, unlike the real metal; the moments lower that metal by about 40 meV per Y atom), tetragonal Pa and grey As.", "No moments survive from a start with parallel spins.", "The band gap is indirect, from the zone-boundary point k = (0.5, 0, −0.5) to Γ. The least direct gap lies at Γ. Here k is in the reciprocal axes of the conventional cell.", "Spin–orbit coupling changes the gap by at most a third, and on average narrows the direct gaps by under a third of the least one, so the bands are taken not to be inverted by it.", "At its size, the gap in r²SCAN+rVV10 is typically 20 to 40% too narrow, by our tests, and can be under half the real one."]}, "run_times": {"relaxation_and_ground_state": ["The learned potential PET-MAD, first guess at the structure, which DFT may not use (8 atoms): 9 s on 4 vCPUs (AMD EPYC).", "r²SCAN+rVV10 single point, 3 runs (8 atoms): from 13 s (54 k-points) to 26 s (168 k-points) on 4 vCPUs (Intel Xeon), summing to 61 s.", "r²SCAN+rVV10 single point (8 atoms, 256 k-points): 16 s on 16 vCPUs (Intel Xeon).", "r²SCAN+rVV10 relaxation (8 atoms, 96 k-points, 4 steps): 14 s on 16 vCPUs (Intel Xeon).", "r²SCAN+rVV10 single point with band energies (8 atoms, 120 k-points, bands at 180 k-points): 15 s on 16 vCPUs (Intel Xeon).", "r²SCAN+rVV10 single point with band energies (8 atoms, 120 k-points, bands at 21 k-points): 24 s on 4 vCPUs (Intel Xeon).", "r²SCAN+rVV10+SOC single point with band energies, 2 runs (8 atoms, 54 k-points): 8 s (bands at 11 k-points) and 15 s (with a search for the band edges over many further k-points) on 16 vCPUs.", "Together these used 24 vCPU-minutes."]}}